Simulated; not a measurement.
{"formula": "Sr3Ni2O6", "space_group": "I4/mmm", "property": "altermagnetism and spin splitting", "method": {"name": "r²SCAN+U (U = 2.4 eV on Ni)", "program": "dft", "known_error": "Its classing of a given order agreed with a second analysis for all 137 antiferromagnets in our tests, so it is as sure as the calculated order and structure."}, "notes": ["These values belong to the calculated collinear order, which may well not be the real one, and another order would have others.", "The remaining notes are on the crystal's structure and ground state.", "r²SCAN+U can choose the wrong magnetic order, or give one to a crystal that really has none."], "caution": "The crystal's structure or ground state is in some doubt; see the notes after the results.", "values": {"is_altermagnet": false, "largest_spin_moment_within_a_sphere_μB": 1.14}, "structure": {"cell": {"a": 3.808, "c": 20.081}, "sites": [["Sr", "2a", 0, 0, 0], ["Sr", "4e", 0, 0, 0.1808], ["Ni", "4e", 0, 0, 0.3989], ["O", "4e", 0, 0, 0.3037], ["O", "8g", 0, 0.5, 0.0853]], "relaxed_in": "r²SCAN+U (U = 2.4 eV on Ni)", "starting_structure": "a calculated one from the Alexandria database"}, "ground_state": {"method": "r²SCAN+U", "program": "dft", "energy_above_hull_meV_per_atom": 55, "magnetic_order": "antiferromagnetic", "kind_of_order_is_decided_in_this_method": false}, "notes_on_the_results": {"notes": ["In the calculated order, spins are parallel out to 3.81 Å, and opposed in all of the Ni–Ni pairs at 4.06 Å and in none at 5.38 Å. The real crystal's pattern can be another.", "It isn't an altermagnet, since a translation takes one spin's atoms to the other's, which makes the two spins' bands the same at every k-point. None of the orders that were searched is one.", "The remaining notes are on the crystal's structure and ground state.", "The crystal lies 55 meV per atom above another structure of this formula, one built by analogy with a form of Sr₃Co₂O₆, in space group R-3c.", "The magnetic order is undecided, since the lowest states are too close to rank with confidence.", "The Ni ions lie on a symmetry axis and, by a rough count from the net moment, may have their d level partly filled, and no run started from a Jahn–Teller distortion that alternates from ion to ion. So r²SCAN+U could have missed a gap that needs such a distortion, or an order of the orbitals or charges.", "The crystal comes out as a metal with its U, which suits insulators: a U favours moments, and an order of charges or orbitals that would open a gap can be missed."]}}